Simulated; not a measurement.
{"formula": "Cr3S4", "space_group": "C2/m", "property": "a calculation that gave no result", "of": {"calculation": "magnetocrystalline anisotropy", "settings": {"functional": "r2SCAN", "self-consistent": false}}, "method": {"name": "magnetocrystalline anisotropy, for the crystal as relaxed in r²SCAN", "program": "dft"}, "notes": ["The remaining notes are on the crystal's structure and ground state.", "Without a U, r²SCAN can turn an insulating sulfide or selenide with moments into a metal, as r²SCAN did GaV₄S₈ in our tests, though most such metals had no gap in HSE06 either.", "r²SCAN can give a metal moments that are too large, or that the real one lacks, and can choose the wrong order.", "r²SCAN's large moments on Cr made several metals' volumes over 5% too large in our tests."], "caution": "The crystal's structure or ground state is in some doubt; see the notes after the results.", "structure": {"cell": {"a": 12.665, "b": 3.47, "c": 5.966, "beta": 116.75}, "sites": [["Cr", "2a", 0, 0, 0], ["Cr", "4i", 0.2588, 0, 0.2794], ["S", "4i", 0.1242, 0, 0.4558], ["S", "4i", 0.3628, 0, 0.0196]], "relaxed_in": "r²SCAN", "starting_structure": "a calculated one from the Materials Project"}, "ground_state": {"method": "r²SCAN", "program": "dft", "energy_above_hull_meV_per_atom": 0, "magnetic_order": "antiferromagnetic"}, "notes_on_the_results": {"notes": ["The anisotropy is not settled, since the spins' response to spin–orbit coupling comes out unstable. An unstable response may be the method's fault, or the calculated collinear order may be no minimum.", "The remaining notes are on the crystal's structure and ground state.", "Against the structure on which the magnetic orders were first compared, the lowest one's relaxation strains the crystal by up to 1.9% and shifts atoms by up to 0.07 Å."]}, "run_times": {"this_calculation": ["r²SCAN single point with force-theorem magnetic anisotropy, stopped by an error, 3 runs (14 atoms, 225 k-points, spin-polarised): 31 s to 3.5 min each on 16 vCPUs, summing to 4.6 min."]}}